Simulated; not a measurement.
{"formula": "Ba2MgAu4Ge3", "space_group": "P-4m2", "property": "Bader charges", "method": {"name": "r²SCAN, with Bader's analysis of the density", "program": "our DFT code", "known_error": "In our tests on over 100 crystals, our DFT code's and VASP's mean charges of an element differed by 0.01 e in the median, and by about 0.3 e at most, in perchlorates, where our DFT code's match a calculation with all the electrons."}, "notes": ["Sites are numbered by element in the order of the structure's list, and are given only where an element's atoms differ by 0.05 e or more.", "A Bader charge is not an oxidation state: in a salt it's usually smaller, and in an alloy it also counts how the atoms share the space.", "Our own script averages the atoms' charges, and gives any maximum of the density on a bond between two like atoms of a non-metal or metalloid to those atoms.", "Electrons between the atoms, as in an electride, count as an atom's unless the density has a maximum there.", "The values leave out spin–orbit coupling."], "values": {"mean_charges_e": {"Ba": 1.3, "Mg": 1.51, "Au": -1.02, "Ge": -0.01}, "charges_of_unlike_sites_e": {"Au1": -0.65, "Au2": -0.66, "Au3": -1.39, "Ge1": -0.14, "Ge2": 0.06}, "mean_basin_volumes_Å3": {"Ba": 25.6, "Mg": 7.3, "Au": 27.9, "Ge": 20.2}}, "structure": {"cell": {"a": 4.609, "c": 10.861}, "sites": [["Ba", "2g", 0, 0.5, 0.2584], ["Mg", "1a", 0, 0, 0], ["Au", "1c", 0.5, 0.5, 0.5], ["Au", "1d", 0, 0, 0.5], ["Au", "2g", 0, 0.5, 0.8702], ["Ge", "1b", 0.5, 0.5, 0], ["Ge", "2g", 0, 0.5, 0.6255]], "relaxed_in": "r²SCAN", "starting_structure": "a calculated one from the Alexandria database"}, "ground_state": {"method": "r²SCAN", "program": "our DFT code", "energy_above_hull_meV_per_atom": 41, "magnetic_order": "none"}, "run_times": {"this_property": ["Our DFT code, r²SCAN single point with Bader charges (10 atoms, 384 k-points): 52 s on 4 vCPUs (AMD EPYC)."]}}